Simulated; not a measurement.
{"formula": "IrPd2Al4", "space_group": "Cmmm", "property": "Mössbauer parameters", "of": {"nucleus": "193Ir"}, "method": {"name": "r²SCAN", "program": "dft", "known_error": "These runs use's own PAW data, which differ from the ground state's."}, "notes": ["Spin–orbit coupling is left out, which can move the gradients at and beside Ir. In our tests it moved some heavy elements' by next to nothing, and Bi's in Bi₂Se₃ by over half."], "structure": {"cell": {"a": 5.996, "b": 8.424, "c": 4.219}, "sites": [["Ir", "2a", 0, 0, 0], ["Pd", "4j", 0, 0.2427, 0.5], ["Al", "4e", 0.25, 0.25, 0], ["Al", "4h", 0.2669, 0, 0.5]], "relaxed_in": "r²SCAN", "starting_structure": "a calculated one from the Alexandria database"}, "values": {"sites": {"Ir": {"isomer_shift_mm_per_s": 0.03, "quadrupole_splitting_mm_per_s": -0.65, "Vzz_1e21_V_per_m2": -3.9, "asymmetry": 0.7, "Vzz_axis": "along a"}}}, "ground_state": {"method": "r²SCAN", "program": "dft", "energy_above_hull_meV_per_atom": 63, "magnetic_order": "none"}, "notes_on_the_results": {"notes": ["The parameters are for atoms at rest. Velocities are for the γ ray of 73 keV. The splitting has the sign of eQVzz, for the ground level's tabulated quadrupole moment Q of +751 mb (Stone, IAEA, INDC(NDS)-0833, 2021).", "At Ir, a coarser mesh of k-points changes the quadrupole splitting by 0.04 mm/s.", "By Löwdin's projections in the DFT code, Ir's d orbitals hold 8.25 electrons, and dxy + dx²−y² − (dxz + dyz)/2 − dz² is −0.01, with z along the axis of Vzz. These counts move charge from anions to cations, so they compare only between sites with like neighbours, and to about 0.03 electron. A positive imbalance makes Vzz more positive, but uneven p orbitals, which aren't counted, often outweigh it.", "The isomer shift is against Ir metal, from the density at the nucleus by a straight line that is fitted to the measured shifts of 7 sites. So few sites make the known error itself unsure, and five of them are complex ions, which we calculated in salts of our own choice."]}, "run_times": {"this_property": ["r²SCAN single point with electric field gradients (7 atoms, 3,920 k-points): 34 s on 4 vCPUs (AMD EPYC).", "r²SCAN single point with electric field gradients on a coarser k-mesh as a check (7 atoms, 1,728 k-points): 29 s on 4 vCPUs (Intel Xeon).", "r²SCAN single point (7 atoms, 900 k-points): 20 s on 4 vCPUs (AMD EPYC).", "Together these used 5.5 vCPU-minutes."]}}